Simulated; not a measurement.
{"formula": "Li4PtGeO6", "space_group": "C2", "property": "electric field gradients and quadrupole couplings", "method": {"name": "r²SCAN", "program": "dft", "known_error": "In our tests on 74 crystals, 83 quadrupole couplings of various elements lay typically 10% from the measured ones, and within 25% four times in five, though small ones can be far off."}, "notes": ["The gradients are for atoms at rest. Vzz is the tensor's principal value of largest size. A coupling is the size of eQVzz/h, for the isotope's tabulated quadrupole moment Q (Stone, IAEA, INDC(NDS)-0833, 2021). A site's number counts its element's sites in the structure's order.", "Spin–orbit coupling is left out, which can move the gradients at and beside Pt. In our tests it moved some heavy elements' by next to nothing, and Bi's in Bi₂Se₃ by over half.", "The remaining notes are on the crystal's structure and ground state.", "In our tests on compounds of Rh, Ir, Pd, Pt or Au with oxygen or a halogen, the gap in r²SCAN was typically 30 to 50% narrower than HSE06's, which may itself be too wide."], "caution": "Some of these results are doubtful; see the notes after them.", "values": {"sites": {"Li1": {"Vzz_1e21_V_per_m2": -0.058, "asymmetry": 0.44, "Vzz_axis": "along b", "isotope": "7Li", "quadrupole_coupling_size_MHz": 0.056, "highest_NQR_line_MHz": 0.029}, "Li2": {"Vzz_1e21_V_per_m2": 0.103, "asymmetry": 0.04, "Vzz_axis": "towards a neighbouring O", "isotope": "7Li", "quadrupole_coupling_size_MHz": 0.1, "highest_NQR_line_MHz": 0.05}, "Li3": {"Vzz_1e21_V_per_m2": -0.144, "asymmetry": 0.12, "Vzz_axis": "towards a neighbouring O", "isotope": "7Li", "quadrupole_coupling_size_MHz": 0.139, "highest_NQR_line_MHz": 0.07}, "Li4": {"Vzz_1e21_V_per_m2": 0.01, "asymmetry": 0.01, "Vzz_axis": "towards a neighbouring O", "isotope": "7Li", "quadrupole_coupling_size_MHz": 0.0093, "highest_NQR_line_MHz": 0.0047}, "Pt": {"Vzz_1e21_V_per_m2": null}, "Ge": {"Vzz_1e21_V_per_m2": 1.67, "asymmetry": 0.69, "isotope": "73Ge", "quadrupole_coupling_size_MHz": 7.92, "highest_NQR_line_MHz": 1.27}, "O1": {"Vzz_1e21_V_per_m2": -10.3, "asymmetry": 0.83, "isotope": "17O", "quadrupole_coupling_size_MHz": 6.37, "highest_NQR_line_MHz": 1.73}, "O2": {"Vzz_1e21_V_per_m2": -10.6, "asymmetry": 0.88, "isotope": "17O", "quadrupole_coupling_size_MHz": 6.54, "highest_NQR_line_MHz": 1.77}, "O3": {"Vzz_1e21_V_per_m2": -10.4, "asymmetry": 0.86, "isotope": "17O", "quadrupole_coupling_size_MHz": 6.45, "highest_NQR_line_MHz": 1.74}}}, "structure": {"cell": {"a": 5.072, "b": 8.783, "c": 5.052, "beta": 109.72}, "sites": [["Li", "2a", 0, 0, 0], ["Li", "2a", 0, 0.324, 0], ["Li", "2a", 0, 0.6615, 0], ["Li", "2b", 0, 0.162, 0.5], ["Pt", "2b", 0, 0.4951, 0.5], ["Ge", "2b", 0, 0.8289, 0.5], ["O", "4c", 0.2234, 0.6701, 0.7294], ["O", "4c", 0.2353, 0.834, 0.2752], ["O", "4c", 0.2408, 0.9811, 0.7281]], "relaxed_in": "r²SCAN", "starting_structure": "a calculated one from the Open Quantum Materials Database"}, "ground_state": {"method": "r²SCAN", "program": "dft", "energy_above_hull_meV_per_atom": 0, "magnetic_order": "none"}, "notes_on_the_results": {"notes": ["In 10²¹ V/m², Vzz comes out as +0.55 (asymmetry 0.24) at Pt. That isn't given as a value, since it's what is left of large parts that cancel, on which our codes have disagreed.", "Where the asymmetry is near 1, Vzz's sign and axis say little."]}, "run_times": {"this_property": ["r²SCAN single point with electric field gradients (12 atoms, 360 k-points): 32 s on 4 vCPUs (Intel Xeon)."]}}